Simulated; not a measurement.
{"formula": "ZrAl", "space_group": "P4/mmm", "property": "plasma frequency and Fermi velocity", "method": {"name": "r²SCAN", "program": "The DFT code and BoltzTraP2 26.3.1", "known_error": "In our tests on 28 metals, its plasma frequencies missed the measured ones by 13% in the median and were mostly too high, most of all in the magnets Fe and FeSn, at 1.7 and 2.6 times the measured."}, "notes": ["BoltzTraP2 interpolated the bands from 432 irreducible k-points. The sums over the Fermi surface are at 300 K, without spin–orbit coupling. The plasma frequency is Drude's, unscreened. All electrons are taken to have one mean free path λ, which isn't calculated. Correlations that make electrons heavier are left out."], "structure": {"cell": {"a": 3.037, "c": 4.17}, "sites": [["Zr", "1a", 0, 0, 0], ["Al", "1d", 0.5, 0.5, 0.5]], "relaxed_in": "r²SCAN", "starting_structure": "a calculated one from the Alexandria database"}, "values": {"plasma_frequency_eV": 5.4, "rms_fermi_velocity_1e5_m_per_s": 5.61, "resistivity_times_mean_free_path_1e-16_ohm_m2": 9.87, "lowest_plasma_frequency_eV": 4.68, "highest_plasma_frequency_eV": 5.72, "resistivity_times_mean_free_path_along_best_axis_1e-16_ohm_m2": 8.74, "resistivity_times_mean_free_path_along_worst_axis_1e-16_ohm_m2": 13.3}, "ground_state": {"method": "r²SCAN", "program": "dft", "energy_above_hull_meV_per_atom": 63, "magnetic_order": "none"}, "notes_on_the_results": {"notes": ["The plasma frequency is 5.72 eV in the ab plane and 4.68 along c, with a root mean square of 5.40. On their own k-mesh, these sums have 0.68 states per eV and atom at the Fermi level.", "The resistivity times λ is 8.74 × 10⁻¹⁶ Ω m² in the ab plane and 13.3 along c, with a harmonic mean of 9.87.", "The remaining notes are on the crystal's structure and ground state.", "The crystal's relaxation began in space group Cmmm with 4 atoms in the primitive cell, and ended within 0.03 Å of the higher symmetry of space group P4/mmm.", "Another structure of this formula, one from the Materials Project in space group Cmcm, lies 41 meV per atom below the crystal."]}, "run_times": {"this_property": ["r²SCAN single point with band energies, 3 runs (2 atoms, 1,134 k-points): from 9 s (bands at 180 k-points) to 11 s (bands at 320 k-points) on 4 vCPUs (Intel Xeon), summing to 30 s.", "BoltzTraP2, band interpolation and Boltzmann transport, 2 runs (2 atoms, 4 bands): 8 s (180 irreducible k-points) and 8 s (432 irreducible k-points) on 4 vCPUs (AMD EPYC).", "Together these used 3.1 vCPU-minutes."]}}